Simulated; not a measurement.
{"formula": "PrCrGe3", "space_group": "P6_3/mmc", "property": "phonon spectrum", "method": {"name": "harmonic phonons by finite displacements in r²SCAN", "program": "Our DFT code for the forces and phonopy 4.13 for the interpolation, with our own scripts for the force constants and sums", "known_error": "In our tests on crystals that r²SCAN makes magnetic metals, the highest optical frequency at Γ, without any longitudinal shift, was typically 4% from the measured one and at worst 19% (12 crystals), but it gave a stable ferromagnet (hcp Co) a large imaginary mode in two programs."}, "notes": ["The force constants are from frozen waves at 4 distinct wavevectors, on a superlattice that is at least 11 Å across.", "Its magnetic state has less symmetry than its space group, as has any distortion that comes with it, which can split modes, and where it makes two kinds of one named point, the softer is listed.", "The electrons are smeared by 0.15 eV, which weakens any anomaly that comes from the Fermi surface.", "The sums over the modes are given whether or not the crystal survives to each temperature, and leave out anharmonicity, thermal expansion, the electrons' part and the spins' part.", "The sums also lack the part of the 4f electrons that are held in the core.", "The k-points can move a metal's low modes far: in our tests a denser mesh raised one by half in one metal, and made a large imaginary one real in another.", "An instability that the Fermi surface causes between the calculated wavevectors could be missed, as could a weak one to a uniform strain.", "The Debye temperature is that of a Debye spectrum with the same mean frequency, and can lie far from the usual one, which rests on the sound waves.", "The dispersion's lines are in the reciprocal axes of the conventional cell, and run from Γ up to the wave that doubles the primitive cell. A point with * is interpolated, which is least sure for the lowest branches, and can make a real mode imaginary.", "Our tests of these vibrations against measurement had no crystal with a partly filled 4f shell in the core.", "The remaining notes are on the crystal's structure and ground state.", "Pr is calculated as trivalent, with its 4f electrons held in the core, so their moment and levels are left out. Its PAW file is pslibrary's, regenerated with an added f projector that was set by agreement with VASP.", "r²SCAN puts the magnetic metals Cr, Fe and Co too low in energy beside many of their compounds, so one that has been made can seem unstable, most of all where that element is among its competing phases.", "r²SCAN can give a metal moments that are too large, or that the real one lacks, and can choose the wrong order."], "caution": "Some of these results are doubtful; see the notes after them.", "values": {"has_imaginary_modes": false, "highest_frequency_cm-1": 283, "optical_frequencies_at_gamma_cm-1": [59, 59, 59, 110, 110, 116, 116, 116, 130, 130, 140, 149, 156, 156, 158, 203, 203, 205, 205, 205, 209, 213, 213, 235, 235, 247, 283], "frequencies_at_zone_boundary_cm-1": {"M": [49, 60, 65, 67, 78, 100, 104, 106, 110, 125, 130, 132, 140, 142, 145, 152, 153, 162, 166, 190, 193, 198, 198, 209, 210, 212, 241, 246, 266, 274], "A": [55, 55, 55, 55, 78, 85, 97, 97, 106, 106, 113, 116, 142, 144, 147, 147, 152, 152, 198, 198, 203, 203, 203, 214, 225, 225, 230, 230, 255, 264], "L": [64, 65, 82, 88, 92, 97, 106, 107, 109, 113, 116, 119, 134, 142, 144, 150, 153, 155, 183, 184, 189, 194, 195, 200, 225, 232, 242, 242, 256, 269]}, "dispersion_cm-1": {"(ζ, 0, 0)": {"ζ = 0": [0, 0, 0, 59, 59, 59, 110, 110, 116, 116, 116, 130, 130, 140, 149, 156, 156, 158, 203, 203, 205, 205, 205, 209, 213, 213, 235, 235, 247, 283], "ζ = 1/4*": [37, 40, 56, 65, 72, 84, 96, 107, 110, 117, 121, 131, 136, 140, 146, 149, 156, 159, 194, 197, 198, 206, 207, 208, 209, 210, 231, 238, 261, 279], "ζ = 1/2": [49, 60, 65, 67, 78, 100, 104, 106, 110, 125, 130, 132, 140, 142, 145, 152, 153, 162, 166, 190, 193, 198, 198, 209, 210, 212, 241, 246, 266, 274]}, "(ζ, ζ, 0)": {"ζ = 0": [0, 0, 0, 59, 59, 59, 110, 110, 116, 116, 116, 130, 130, 140, 149, 156, 156, 158, 203, 203, 205, 205, 205, 209, 213, 213, 235, 235, 247, 283], "ζ = 1/3*": [51, 55, 75, 80, 84, 94, 98, 111, 118, 119, 119, 135, 140, 141, 151, 152, 153, 157, 179, 179, 184, 200, 209, 211, 212, 213, 220, 259, 268, 270], "ζ = 1/2": [49, 60, 65, 67, 78, 100, 104, 106, 110, 125, 130, 132, 140, 142, 145, 152, 153, 162, 166, 190, 193, 198, 198, 209, 210, 212, 241, 246, 266, 274]}, "(0, 0, ζ)": {"ζ = 0": [0, 0, 0, 59, 59, 59, 110, 110, 116, 116, 116, 130, 130, 140, 149, 156, 156, 158, 203, 203, 205, 205, 205, 209, 213, 213, 235, 235, 247, 283], "ζ = 1/4*": [34, 34, 59, 59, 61, 64, 103, 103, 107, 112, 112, 136, 136, 140, 147, 147, 157, 157, 199, 199, 204, 204, 204, 212, 219, 219, 233, 233, 249, 275], "ζ = 1/2": [55, 55, 55, 55, 78, 85, 97, 97, 106, 106, 113, 116, 142, 144, 147, 147, 152, 152, 198, 198, 203, 203, 203, 214, 225, 225, 230, 230, 255, 264]}}, "density_of_states": {"bin_width_cm-1": 20, "percent_of_modes": [0, 1, 4, 9, 7, 14, 10, 15, 1, 13, 9, 8, 4, 5, 0]}, "mean_frequency_cm-1": 154, "mean_frequency_by_element_cm-1": {"Pr": 97, "Cr": 194, "Ge": 159}, "debye_temperature_of_the_mean_frequency_K": 295, "widest_gap_cm-1": 0, "zero_point_energy_meV_per_atom": 28.6, "vibrational_free_energy_meV_per_atom": {"50 K": 28, "100 K": 24, "200 K": 3, "298 K": -28, "600 K": -168, "1000 K": -414}, "vibrational_entropy_J_per_K_mol_atoms": {"50 K": 3.8, "100 K": 12.4, "200 K": 26.2, "298 K": 35.4, "600 K": 52.3, "1000 K": 65.0}, "isochoric_heat_capacity_J_per_K_mol_atoms": {"50 K": 7.9, "100 K": 16.7, "200 K": 22.3, "298 K": 23.7, "600 K": 24.6, "1000 K": 24.8}, "isochoric_specific_heat_at_298_K_J_per_g_K": 0.288, "mean_on_site_force_constant_N_per_m": {"Pr": 91, "Cr": 125, "Ge": 121}, "rms_displacement_along_one_axis_at_298_K_Å": {"Pr": 0.092, "Cr": 0.081, "Ge": 0.084}, "rms_displacement_along_one_axis_at_0_K_Å": {"Pr": 0.038, "Cr": 0.044, "Ge": 0.041}, "rms_displacement_by_axis_at_298_K_Å": {"Pr": {"c": 0.098, "perpendicular to c": 0.089}, "Cr": {"c": 0.078, "perpendicular to c": 0.082}, "Ge": {"c": 0.095, "perpendicular to c": 0.078}}}, "structure": {"cell": {"a": 6.173, "c": 5.908}, "sites": [["Pr", "2c", "1/3", "2/3", 0.25], ["Cr", "2a", 0, 0, 0], ["Ge", "6h", 0.8045, 0.609, 0.25]], "relaxed_in": "r²SCAN", "starting_structure": "a measured one from the Crystallography Open Database"}, "ground_state": {"method": "r²SCAN", "program": "our DFT code", "energy_above_hull_meV_per_atom": 46, "magnetic_order_without_4f_moments": "antiferromagnetic"}, "notes_on_the_results": {"notes": ["The zone's boundary is listed only where a wave doubles the cell. The softest mode there has 58% of its kinetic energy on Pr and 38% on Ge, and moves the atoms mostly along c. Pr moves furthest.", "The spectrum has no gap wider than 6 cm⁻¹.", "It's calculated as a metal, without LO–TO splitting, so if the real crystal has a gap, the top of each band of modes may be too low.", "The forces are those of its calculated antiferromagnetic order at 0 K."]}, "run_times": {"this_property": ["Our DFT code, r²SCAN single point, 34 runs (spin-polarised): from 64 s (20 atoms, 320 k-points) to 33 min (40 atoms, 160 k-points) on 16 vCPUs (Intel Xeon), summing to 4.9 h.", "phonopy, phonon spectrum and thermal properties from given force constants (10 atoms): 2 s on 4 vCPUs (AMD EPYC).", "phonopy, phonon density of states from given force constants (10 atoms): 2 s on 4 vCPUs (AMD EPYC).", "phonopy, phonon dispersion from given force constants (10 atoms): 2 s on 4 vCPUs (AMD EPYC).", "Together these used 79 vCPU-hours."]}}